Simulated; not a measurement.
{"formula": "Sr3Te2S", "space_group": "I4/mmm", "property": "point defect", "of": {"defect": "Te vacancy"}, "method": {"name": "HSE06 supercell at one k-point, with the atoms held where r²SCAN+rVV10 left them after a search in PBEsol, and corrected for its size", "program": "VASP 6.6.1, with our DFT code for the band gap and the permittivities, and pydefect 0.10.1 for the correction", "known_error": "Seven anion vacancies' levels were 0.5 eV from measured ones on average."}, "notes": ["Charges from +2 to 0 were calculated, in a supercell of 54 atoms whose images lie 13.7 Å apart. There, at one mean-value k-point, away from Γ, VASP relaxed seven defect structures with PBEsol, and then, with r²SCAN+rVV10, the best at each charge that the defect held. A relaxation stops, often at its first step in the second functional, once it is predicted to gain under 4 meV more in the first or 8 meV in the second, and that gain is counted. One that runs out of steps may have up to 50 meV left. The size correction (after Kumagai and Oba) uses a static permittivity of 10.3 to 15.3 by axis.", "The remaining notes are on the crystal's structure and ground state.", "The gap in r²SCAN+rVV10 is typically 20 to 30% too narrow, by our tests.", "With spin–orbit coupling a gap in r²SCAN+rVV10 is usually too narrow, so it needn't be nearer the real one than the gap without."], "caution": "Some of these results are doubtful; see the notes after them.", "values": {"host_band_gap_eV": 2.5, "stable_charges": [2, 1, 0], "further_charges_may_be_stable": true, "transition_levels": [{"charges": "+2/+1", "above_valence_band_eV": 1.06, "below_conduction_band_eV": 1.45}, {"charges": "+1/0", "above_valence_band_eV": 2.05, "below_conduction_band_eV": 0.46}]}, "structure": {"cell": {"a": 4.589, "c": 19.305}, "sites": [["Sr", "2a", 0, 0, 0], ["Sr", "4e", 0, 0, 0.3433], ["Te", "4e", 0, 0, 0.168], ["S", "2b", 0, 0, 0.5]], "relaxed_in": "r²SCAN+rVV10", "starting_structure": "a calculated one from the Alexandria database"}, "ground_state": {"method": "r²SCAN+rVV10", "program": "our DFT code", "energy_above_hull_meV_per_atom": 64, "magnetic_order": "none"}, "notes_on_the_results": {"notes": ["VASP then ran HSE06 on three of the defect's structures and on the perfect cell, with the atoms held. Those are the states that were stable in r²SCAN or might become so, and the hybrid hasn't tested any other charge. The valence-band top is the perfect cell's highest level, moved by r²SCAN's step from its k-point to the true top, and the gap of 2.5 eV is HSE06's by our DFT code. These values leave out spin–orbit coupling, which narrows the ground state's gap by 0.26 eV.", "As the Fermi level rises through the gap, the defect's charge goes from +2 to +1, then 0. (+2/+1) lies 1.06 eV above the valence-band top and 1.45 eV below the conduction-band bottom. (+1/0) lies 2.05 eV above the valence-band top and 0.46 eV below the conduction-band bottom. No negative state was found to be stable in the gap.", "Counting from the valence-band top, the study from r²SCAN+rVV10's energies, in the same gap, has (+2/+1) at 0.92 eV; (+1/0) at 2.05 eV.", "At a charge of +2, its 6 nearest Sr (at first 3.24 to 3.38 Å away) move about 0.15 Å outwards. At a charge of +1, with one unpaired electron and 59% of the atoms' spin on five Sr, its 6 nearest Sr (at first 3.24 to 3.38 Å away) move by under 0.05 Å on average. At a charge of 0, its 6 nearest Sr (at first 3.24 to 3.38 Å away) move about 0.1 Å inwards.", "No run was made at a negative charge, since the search stops where PBEsol shows no level of the defect's own for more electrons, so such a state isn't ruled out.", "The study in r²SCAN has these doubts, which the hybrid hasn't tested. With the Fermi level at the valence-band top, S on Te's site and a distant vacancy of S together cost 0.5 eV less, so there this vacancy may turn into such a pair.", "HSE06 often makes so wide a gap too narrow, by a few tenths of an eV or, in the widest, by over 2 eV, so levels may lie further from one edge or both than is given, and one just inside the true gap may be missed."]}, "run_times": {"this_property": ["Our DFT code, r²SCAN single point, 2 runs (6 atoms): 5 s (75 k-points) and 7 s (243 k-points) on 4 vCPUs (AMD EPYC).", "Our DFT code, r²SCAN single point with band energies, 4 runs (6 atoms): from 5 s (75 k-points, bands at 6 k-points) to 10 s (75 k-points, bands at 50 k-points) on 4 vCPUs, summing to 30 s.", "Our DFT code, HSE06 single point with band energies (6 atoms, 75 k-points, bands at 3 k-points): 66 s on 16 vCPUs (Intel Xeon).", "Our DFT code, r²SCAN DFPT Γ-point phonons, permittivity and Born charges with their ground state (6 atoms, 72 k-points, further k-points of its own for the field's response): 26 s on 16 vCPUs (Intel Xeon).", "pydefect, finite-size charge corrections, 8 runs: 2 to 3 s each on 4 vCPUs (AMD EPYC), summing to 17 s.", "Its runs, timed or not, include those on the perfect crystal, and the semilocal search for the defect's structures."]}}